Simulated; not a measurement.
{"formula": "HgF2", "space_group": "Fm-3m", "property": "relaxed structure and ground state", "method": {"name": "OFR2", "program": "VASP 6.6.1", "in_general": "The crystal is relaxed with density functional theory in VASP, a plane-wave PAW code, using OFR2, a meta-GGA functional that takes the density's Laplacian in place of the orbitals' kinetic energy, with spin. DFT starts from a learned potential's guess (PET-MAD or PET-OMat) where that lies near the starting structure, and from the starting structure too where the guess goes far. A few collinear magnetic orders are tried wherever a moment survives, and the relaxation keeps the starting symmetry unless such an order lowers it. All this is at 0 K, for perfectly ordered crystals, without zero-point energy, spin–orbit coupling, a Hubbard U or long-range dispersion forces. VASP gives the energies, forces and stresses, and our own optimiser moves the atoms and the cell, with the stress corrected for the finite cutoff. In our tests 14 of 17 magnets with up to four atoms gave a result, for 4 to 38 core-hours each, and most larger ones hadn't after three hours on 16 CPUs. Its stress missed its energy's slope by enough to move the volumes of elemental H, Mn and Fe by 4 to 5%, and its forces on Zr were noisy by up to 0.08 eV/Å. Two elements that it doesn't take here converged in it to energies that seem too low by over 0.1 eV per atom, and a compound could do the same.", "caveats": ["In our tests this functional took one or more elements, which it isn't run on, to energies that seem too low by over 0.1 eV per atom. A compound could do the same."]}, "values": {"volume_Å3_per_atom": 14.09, "density_g_per_cm3": 9.37, "formation_energy_eV_per_atom": -1.411, "band_gap_eV": 0.87, "least_direct_gap_eV": 0.87, "magnetic_order": "none"}, "structure": {"cell": {"a": 5.53}, "sites": [["Hg", "4a", 0, 0, 0], ["F", "8c", 0.25, 0.25, 0.25]], "relaxed_in": "OFR2", "starting_structure": "a measured one from the Crystallography Open Database", "before_relaxation": {"space_group": "Fm-3m", "cell": {"a": 5.54}, "sites": [["Hg", "4a", 0, 0, 0], ["F", "8c", 0.25, 0.25, 0.25]]}}, "measured": ["Measured at an unlisted temperature: a = 5.540 Å (Ebert and Woitinek, Zeitschrift für anorganische und allgemeine Chemie, 1933; COD 1010580). Cells that old were often given in kX units, and so may be 0.2% too short. The relaxed volume is 0.5% smaller."], "notes_on_the_results": {"notes": ["Relaxed HgF₂: space group Fm-3m, 3 atoms in the primitive cell, 14.09 Å³ per atom, 9.37 g/cm³", "Neighbours: Hg has 8 F at 2.39 Å [HgF₈ cube]. F has 4 Hg at 2.39 Å. The shortest Hg–Hg distance is 3.91 Å.", "Formation energy: −1.411 eV per atom, from solid Hg (space group R-3m) and F₂ molecules.", "Magnetism: no moments survive from a start with parallel spins.", "Band gap (OFR2): 0.87 eV, direct, at Γ."]}, "run_times": {"this_calculation": ["VASP, OFR2 single point, 2 runs (3 atoms): 19 s (8×8×8 k-mesh) and 30 s (5×5×5 k-mesh, spin-polarised, light settings) on 4 vCPUs (AMD EPYC).", "The learned potential PET-OMat, finite-difference Hessian to precondition DFT's relaxation, 2 runs (3 atoms): 11 to 15 s each on 4 vCPUs.", "VASP, OFR2 relaxation, 2 runs (3 atoms, 3 steps): 75 s (6×6×6 k-mesh) and 85 s (8×8×8 k-mesh) on 4 vCPUs (AMD EPYC).", "VASP, OFR2 single point with band energies (3 atoms, 8×8×8 k-mesh, bands at 110 k-points): 68 s on 4 vCPUs (AMD EPYC).", "Together these used 20 vCPU-minutes."]}}